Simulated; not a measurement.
{"formula": "Si2CN4", "space_group": "Aea2", "property": "a dopant's or impurity's charge states, levels and formation energy", "of": {"defect": "Pb on C's site"}, "series": ["Guests on C's site in Si2CN4 (Aea2)", "Pb on C's site in different crystals"], "results": {"r²SCAN": {"method": {"name": "r²SCAN supercell at one k-point, searched from several starting structures in PBEsol, corrected for its size, and set against HSE06's band edges, with the energies of the states that are stable or nearly so from a larger supercell of 168 atoms", "program": "VASP 6.6.1 for the supercells and the alignment of the band edges, and our DFT code for the host's permittivities, gap in HSE06 and competing phases, with our own scripts for the search, the relaxations and the size correction", "known_error": "As it's run here, against 16 measured levels of s and p elements on a site (12 in Si or Ge), this method was 0.09 eV off on average, or 7% of the gap (34% at worst), where guessing mid-gap is 31% off. That passed our mark. It gave no value for 2 more. The tests of the method as it's run here weren't blind: the calculation, and our rules for which values count, were refined after results on those cases had been seen, though nothing was fitted to them. Formation energies were checked only for 8 interstitial 3d metals in Si, and were 0.43 eV (16%) from measured ones on average, and mostly too low.", "formation_energies": "They are VASP's, all raised by 0.03 eV, which is our DFT code's difference from it on single points at a charge of −1, each with its own elements. That is because VASP's PAW files here are lighter."}, "values": {"host_band_gap_in_HSE06_eV": 5.77, "stable_charges": null, "transition_levels": [{"charges": "+1/0", "above_valence_band_eV": 1.11, "below_conduction_band_eV": 4.66}, {"charges": "0/-1", "above_valence_band_eV": 2.64, "below_conduction_band_eV": 3.13}, {"charges": "-1/-2", "above_valence_band_eV": 3.3, "below_conduction_band_eV": 2.47}, {"charges": "-2/-3", "above_valence_band_eV": null, "below_conduction_band_eV": null}], "formation_energy_with_fermi_level_at_valence_band_top_eV": {"+1": 4.12, "0": 5.23, "-1": 7.87, "-2": 11.18, "-3": null}, "formation_energy_with_fermi_level_in_mid_gap_eV": 4.99, "growth_for_these_energies": {"chemical_potentials_from_elements_at_0_K_eV": {"Pb": 0.0, "C": 0.0}, "in_equilibrium_with": ["the phases into which the crystal would decompose, in its place", "elemental C", "elemental Pb"]}, "unpaired_electrons": {"+1": 1, "0": 0, "-1": 1, "-2": 0, "-3": 1}, "capture_of_a_carrier": {"charge_before": 0, "captures": "electron", "zero_phonon_line_eV": 3.13, "relaxation_energy_eV": 1.68, "mean_phonon_energy_meV": null, "huang_rhys_factor": null, "classical_barrier_to_nonradiative_capture_eV": null, "emission_peak_if_radiative_eV": 1.45, "emission_width_at_300_K_eV": 0.81}}, "bader_charges": {"method": "Bader's partition of r²SCAN's density in our DFT code, on VASP's structures and spins, in units of e. They are usually much smaller than formal charges.", "by_the_cell's_charge": {"+2": {"guest": 1.38, "atom_that_it_replaces": 1.94, "nearest_neighbours": [{"element": "N", "count": 3, "mean_charge": -1.31, "in_the_perfect_crystal": -1.81}]}, "+1": {"guest": 1.3, "atom_that_it_replaces": 1.94, "nearest_neighbours": [{"element": "N", "count": 2, "mean_charge": -1.36, "in_the_perfect_crystal": -1.81}]}, "0": {"guest": 1.47, "atom_that_it_replaces": 1.94, "nearest_neighbours": [{"element": "N", "count": 2, "mean_charge": -1.55, "in_the_perfect_crystal": -1.81}]}, "−1": {"guest": 1.17, "atom_that_it_replaces": 1.94, "nearest_neighbours": [{"element": "N", "count": 2, "mean_charge": -1.76, "in_the_perfect_crystal": -1.81}]}, "−2": {"guest": 1.01, "atom_that_it_replaces": 1.94, "nearest_neighbours": [{"element": "N", "count": 2, "mean_charge": -2.01, "in_the_perfect_crystal": -1.81}]}, "−3": {"guest": 0.92, "atom_that_it_replaces": 1.94, "nearest_neighbours": [{"element": "N", "count": 2, "mean_charge": -2.04, "in_the_perfect_crystal": -1.81}]}}}, "second_code": {"method": "Our DFT code repeated the stable states in r²SCAN as single points on VASP's structures and spins, with its own PAW files and its own energies of the elements. It then searched each for a lower electronic state, with the spin free and the atoms held. The structures, the band edges, any change in a larger supercell and any hydrogen-like estimate are taken from the first calculation, so those aren't checked.", "levels_above_valence_band": {"(+1/0)": {"VASP_eV": 1.11, "dft_eV": 1.09, "difference_as_percent_of_the_gap": -0.4}, "(0/−1)": {"VASP_eV": 2.64, "dft_eV": 2.64, "difference_as_percent_of_the_gap": 0.0}, "(−1/−2)": {"VASP_eV": 3.3, "dft_eV": 3.28, "difference_as_percent_of_the_gap": -0.5}}, "formation_energy_from_the_elements_in_mid_gap": {"VASP_eV": 4.96, "dft_eV": 4.99, "difference_as_percent": 0.6}, "search_by_charge": {"+2": "It found no state more than 0.05 eV lower.", "+1": "It found no state more than 0.05 eV lower.", "0": "It found no state more than 0.05 eV lower.", "−1": "It found no state more than 0.05 eV lower.", "−2": "It found no state more than 0.05 eV lower.", "−3": "It found no state more than 0.05 eV lower."}}, "g0w0": {"method": "Our DFT code ran G₀W₀ from r²SCAN, without spin–orbit coupling, on the host's own cell, with a k-mesh of 3×3×3, and on the defect's closed shells, with the supercell's 84 sites and one k-point. A closed shell's quasiparticle gives the level with the atoms held, and our own code corrects that for the cell's size, taking its charge as a point. VASP's energy of the relaxation that follows is added where an electron leaves, and subtracted where one arrives. A level that takes several electrons at once is the mean of its steps. These levels weren't converged in the cell's size or checked against measurements, and a d or f level can depend strongly on the functional from which G₀W₀ starts.", "host's_gap_eV": 7.07, "levels": {"(+1/0)": {"r²SCAN's_level_as_percent_of_HSE06's_gap": 19, "G₀W₀'s_level_above_its_valence_band_eV": 1.36, "as_percent_of_its_gap": 19, "steps": [{"from_charge": 0, "to_charge": 1, "G₀W₀'s_level_with_the_atoms_held_eV": 0.48, "r²SCAN's_relaxation_energy_eV": 1.05, "change_in_a_larger_supercell_eV": -0.17}]}, "(0/−1)": {"r²SCAN's_level_as_percent_of_HSE06's_gap": 46, "G₀W₀'s_level_above_its_valence_band_eV": 3.13, "as_percent_of_its_gap": 44, "steps": [{"from_charge": 0, "to_charge": -1, "G₀W₀'s_level_with_the_atoms_held_eV": 4.68, "r²SCAN's_relaxation_energy_eV": 1.68, "change_in_a_larger_supercell_eV": 0.13}]}, "(−1/−2)": {"r²SCAN's_level_as_percent_of_HSE06's_gap": 57, "G₀W₀'s_level_above_its_valence_band_eV": 3.88, "as_percent_of_its_gap": 55, "steps": [{"from_charge": -2, "to_charge": -1, "G₀W₀'s_level_with_the_atoms_held_eV": 3.21, "r²SCAN's_relaxation_energy_eV": 0.61, "change_in_a_larger_supercell_eV": 0.07}]}}}}, "HSE06": {"method": {"name": "HSE06 supercell at one k-point, with the atoms relaxed from where r²SCAN left them after a search in PBEsol, and also from where the other hybrid did, and from its own state with a further hole, and corrected for its size, with r²SCAN's changes of energy in a larger supercell of 168 atoms", "program": "Our DFT code, after the semilocal runs in VASP 6.6.1, with our own scripts for the search, the relaxations and the size correction", "known_error": "As it's run here, against 18 measured levels of s and p elements on a site (13 in Si or Ge), this method was 0.08 eV off on average, or 9% of the gap (36% at worst), and mostly too high, where guessing mid-gap is 32% off. That passed our mark. The tests of the method as it's run here weren't blind: the calculation, and our rules for which values count, were refined after results on those cases had been seen, though nothing was fitted to them."}, "values": {"host_band_gap_eV": 5.78, "stable_charges": null, "transition_levels": [{"charges": "+1/0", "above_valence_band_eV": 1.11, "below_conduction_band_eV": 4.67}, {"charges": "0/-1", "above_valence_band_eV": 2.64, "below_conduction_band_eV": 3.15}, {"charges": "-1/-2", "above_valence_band_eV": 3.22, "below_conduction_band_eV": 2.56}, {"charges": "-2/-3", "above_valence_band_eV": null, "below_conduction_band_eV": null}], "capture_of_a_carrier": {"charge_before": 0, "captures": "electron", "zero_phonon_line_eV": 3.15, "relaxation_energy_eV": 1.82, "mean_phonon_energy_meV": null, "huang_rhys_factor": null, "classical_barrier_to_nonradiative_capture_eV": null, "emission_peak_if_radiative_eV": 1.33, "emission_width_at_300_K_eV": 0.85}}}, "DD-RSH-CAM": {"method": {"name": "DD-RSH-CAM supercell at one k-point, with the atoms relaxed from where r²SCAN left them after a search in PBEsol, and also from where the other hybrid did, and from its own state with a further hole, and corrected for its size, with r²SCAN's changes of energy in a larger supercell of 168 atoms", "program": "Our DFT code, after the semilocal runs in VASP 6.6.1, with our own scripts for the search, the relaxations and the size correction", "known_error": "As it's run here, against 16 measured levels of s and p elements on a site (13 in Si or Ge), this method was 0.10 eV off on average, or 10% of the gap (42% at worst), and mostly too high, where guessing mid-gap is 31% off. That passed our mark. It gave no value for 2 more. The tests of the method as it's run here weren't blind: the calculation, and our rules for which values count, were refined after results on those cases had been seen, though nothing was fitted to them."}, "values": {"host_band_gap_eV": 7.46, "stable_charges": null, "transition_levels": [{"charges": "+1/0", "above_valence_band_eV": 2.02, "below_conduction_band_eV": 5.44}, {"charges": "0/-1", "above_valence_band_eV": 3.68, "below_conduction_band_eV": 3.78}, {"charges": "-1/-2", "above_valence_band_eV": 4.33, "below_conduction_band_eV": 3.13}, {"charges": "-2/-3", "above_valence_band_eV": null, "below_conduction_band_eV": null}, {"charges": "-3/-4", "above_valence_band_eV": null, "below_conduction_band_eV": null}], "capture_of_a_carrier": {"charge_before": 0, "captures": "electron", "zero_phonon_line_eV": 3.78, "relaxation_energy_eV": 1.05, "mean_phonon_energy_meV": 76, "huang_rhys_factor": null, "classical_barrier_to_nonradiative_capture_eV": 1.77, "emission_peak_if_radiative_eV": 2.73, "emission_width_at_300_K_eV": 0.7}}}}, "agreement": "This defect has no settled list of stable charges in r²SCAN, HSE06 or DD-RSH-CAM, so the functionals aren't compared on those, or on whether it has donor or acceptor levels. Of the levels that can be compared, (+1/0) differs most: r²SCAN, HSE06 and DD-RSH-CAM put it 19%, 19% and 27% of the way up their gaps, and differ by 8% of the gap. Levels that aren't settled in r²SCAN, HSE06 and DD-RSH-CAM are left out of this comparison, and may differ more. These results aren't independent: the hybrids start from r²SCAN's structures and spins, from each other's, or from their own with a further hole, and try no other charge, and r²SCAN takes HSE06's band edges. At a charge of 0 their spins differ, with a net moment of 0 μB in r²SCAN, 0 μB in HSE06 and 2 μB in DD-RSH-CAM.", "formation_energy_from_the_elements_in_mid_gap": {"about": "The guest comes from its element at 0 K, and any atom that it replaces returns to its own, so no compound limits their chemical potentials. The Fermi level is in the middle of HSE06's gap, and each method has its own lowest charge there. The elements have r²SCAN's structures and magnetic orders in each method, but for weak moments and moves worth under 0.05 eV, and any change that r²SCAN found in a larger supercell is added in each, unless the notes on HSE06 say otherwise. Unless it's noted otherwise, the r²SCAN and rev-vdW-DF2 values are VASP's, shifted by our DFT code's difference from it on single points in r²SCAN. The HSE06 value comes from the same code and supercells as its levels, with no dispersion forces. The rev-vdW-DF2 value comes from single points in VASP on r²SCAN's structures and spins, at each charge within 0.5 eV of the lowest in r²SCAN. HSE06's and rev-vdW-DF2's formation energies haven't been checked against measurements.", "r²SCAN": {"program": "VASP, shifted towards our DFT code", "charge": -1, "energy_eV": 4.99}, "HSE06": {"no_value": "It isn't settled in this method."}, "rev-vdW-DF2": {"program": "VASP, shifted towards our DFT code", "charge": -1, "energy_eV": 4.72}, "agreement": {"on_the_sign": "they agree", "spread_eV": 0.27, "spread_as_percent_of_the_mean_size": 6}}, "explaining_quantities": {"about": "These are for the first supercell, and the charges that came out stable, except those whose energy is only an estimate. Each functional relaxes from the last one's structure, and stops once it's predicted to gain under 8 meV more (16 in r²SCAN, after its first step), so distances may be a few hundredths of an Å off its own minimum, or still the last one's. One k-point can split bonds that should be equal, by as much as 6% for a soft centre in a narrow gap, and so a splitting of that size doesn't show a real distortion. A guest's move off its site may be false too. Orbitals are Kohn–Sham ones at the supercell's one k-point, which misses the band edges, and count from that functional's own valence-band top with no correction for the cell's charge, so they aren't transition levels. The nearest atoms needn't all be bonded.", "host_band_edges_on_r²SCAN's_structure_with_the_mean_potentials_aligned": {"r²SCAN": {"valence_band_top_eV": 0.0, "conduction_band_bottom_eV": 4.94}, "HSE06": {"valence_band_top_eV": -0.61, "conduction_band_bottom_eV": 5.17}}, "host_static_permittivity_in_r²SCAN_principal_values": [5.0, 5.1, 8.9], "r²SCAN": {"moments_and_shares": "within VASP's atomic spheres", "nearest_atoms_of_the_replaced_atom_Å": {"N": [1.21, 1.21]}, "by_charge": {"+2": {"is_settled": false, "nearest_atoms_Å": {"N": [2.22, 2.41, 2.65]}, "guest_off_its_site_Å": 2.09, "largest_move_of_a_host_atom_Å": 1.23, "the_cell's_moment_μB": 2, "moment_on_the_guest_μB": 0.06, "highest_filled_orbital": {"eV": -0.03, "percent_on_the_guest": 0}, "lowest_empty_orbital": {"eV": 1.08, "percent_on_the_guest": 18}}, "+1": {"is_settled": false, "nearest_atoms_Å": {"N": [2.14, 2.22]}, "guest_off_its_site_Å": 1.87, "largest_move_of_a_host_atom_Å": 1.21, "the_cell's_moment_μB": 1, "moment_on_the_guest_μB": 0.08, "highest_filled_orbital": {"eV": 0.57, "percent_on_the_guest": 6}, "lowest_empty_orbital": {"eV": 1.99, "percent_on_the_guest": 22}}, "0": {"is_settled": false, "nearest_atoms_Å": {"N": [1.94, 1.95]}, "guest_off_its_site_Å": 0.54, "largest_move_of_a_host_atom_Å": 0.89, "the_cell's_moment_μB": 0, "highest_filled_orbital": {"eV": 0.18, "percent_on_the_guest": 6}, "lowest_empty_orbital": {"eV": 2.67, "percent_on_the_guest": 36}}, "-1": {"is_settled": false, "nearest_atoms_Å": {"N": [2.05, 2.16]}, "guest_off_its_site_Å": 0.86, "largest_move_of_a_host_atom_Å": 1.27, "the_cell's_moment_μB": 1, "moment_on_the_guest_μB": 0.07, "highest_filled_orbital": {"eV": 0.83, "percent_on_the_guest": 18}, "lowest_empty_orbital": {"eV": 2.0, "percent_on_the_guest": 21}}, "-2": {"is_settled": false, "nearest_atoms_Å": {"N": [2.04, 2.28]}, "guest_off_its_site_Å": 0.86, "largest_move_of_a_host_atom_Å": 1.33, "the_cell's_moment_μB": 0, "highest_filled_orbital": {"eV": 1.82, "percent_on_the_guest": 20}, "lowest_empty_orbital": {"eV": 4.39, "percent_on_the_guest": 63}}, "-3": {"is_settled": false, "nearest_atoms_Å": {"N": [2.07, 2.35]}, "guest_off_its_site_Å": 0.95, "largest_move_of_a_host_atom_Å": 1.31, "the_cell's_moment_μB": 1, "moment_on_the_guest_μB": 0.09, "highest_filled_orbital": {"eV": 2.92, "percent_on_the_guest": 19}, "lowest_empty_orbital": {"eV": 3.91, "percent_on_the_guest": 27}}}}, "HSE06": {"moments_and_shares": "Hirshfeld's and Voronoi's, in our DFT code", "nearest_atoms_of_the_replaced_atom_Å": {"N": [1.2, 1.2]}, "by_charge": {"+2": {"is_settled": false, "nearest_atoms_Å": {"N": [2.21, 2.47, 2.64, 2.76]}, "guest_off_its_site_Å": 2.09, "largest_move_of_a_host_atom_Å": 1.27, "the_cell's_moment_μB": 2, "moment_on_the_guest_μB": 0.1, "highest_filled_orbital": {"eV": -0.04, "percent_on_the_guest": 0}, "lowest_empty_orbital": {"eV": 2.15, "percent_on_the_guest": 12}}, "+1": {"is_settled": false, "nearest_atoms_Å": {"N": [2.13, 2.23]}, "guest_off_its_site_Å": 1.83, "largest_move_of_a_host_atom_Å": 1.24, "the_cell's_moment_μB": 1, "moment_on_the_guest_μB": 0.12, "highest_filled_orbital": {"eV": 0.51, "percent_on_the_guest": 4}, "lowest_empty_orbital": {"eV": 2.9, "percent_on_the_guest": 15}}, "0": {"is_settled": false, "nearest_atoms_Å": {"N": [1.92, 1.93]}, "guest_off_its_site_Å": 0.45, "largest_move_of_a_host_atom_Å": 0.9, "the_cell's_moment_μB": 0, "highest_filled_orbital": {"eV": 0.07, "percent_on_the_guest": 3}, "lowest_empty_orbital": {"eV": 3.73, "percent_on_the_guest": 32}}, "-1": {"is_settled": false, "nearest_atoms_Å": {"N": [2.05, 2.11]}, "guest_off_its_site_Å": 0.86, "largest_move_of_a_host_atom_Å": 1.24, "the_cell's_moment_μB": 1, "moment_on_the_guest_μB": 0.14, "highest_filled_orbital": {"eV": 0.93, "percent_on_the_guest": 20}, "lowest_empty_orbital": {"eV": 2.9, "percent_on_the_guest": 18}}, "-2": {"is_settled": false, "nearest_atoms_Å": {"N": [2.03, 2.25]}, "guest_off_its_site_Å": 0.85, "largest_move_of_a_host_atom_Å": 1.32, "the_cell's_moment_μB": 0, "highest_filled_orbital": {"eV": 1.93, "percent_on_the_guest": 19}, "lowest_empty_orbital": {"eV": 5.25, "percent_on_the_guest": 47}}, "-3": {"is_settled": false, "nearest_atoms_Å": {"N": [2.06, 2.3]}, "guest_off_its_site_Å": 0.98, "largest_move_of_a_host_atom_Å": 1.24, "the_cell's_moment_μB": 1, "moment_on_the_guest_μB": 0.2, "highest_filled_orbital": {"eV": 3.12, "percent_on_the_guest": 18}, "lowest_empty_orbital": {"eV": 4.71, "percent_on_the_guest": 23}}}}, "DD-RSH-CAM": {"moments_and_shares": "Hirshfeld's and Voronoi's, in our DFT code", "nearest_atoms_of_the_replaced_atom_Å": {"N": [1.19, 1.19]}, "by_charge": {"+2": {"is_settled": false, "nearest_atoms_Å": {"N": [2.19, 2.55, 2.66, 2.71]}, "guest_off_its_site_Å": 2.1, "largest_move_of_a_host_atom_Å": 1.34, "the_cell's_moment_μB": 2, "moment_on_the_guest_μB": 0.07, "highest_filled_orbital": {"eV": -0.06, "percent_on_the_guest": 2}, "lowest_empty_orbital": {"eV": 4.46, "percent_on_the_guest": 12}}, "+1": {"is_settled": false, "nearest_atoms_Å": {"N": [2.14, 2.23]}, "guest_off_its_site_Å": 1.79, "largest_move_of_a_host_atom_Å": 1.29, "the_cell's_moment_μB": 1, "moment_on_the_guest_μB": 0.09, "highest_filled_orbital": {"eV": 0.54, "percent_on_the_guest": 6}, "lowest_empty_orbital": {"eV": 4.98, "percent_on_the_guest": 14}}, "0": {"is_settled": false, "nearest_atoms_Å": {"N": [2.11, 2.12]}, "guest_off_its_site_Å": 1.56, "largest_move_of_a_host_atom_Å": 0.5, "the_cell's_moment_μB": 2, "moment_on_the_guest_μB": 0.08, "highest_filled_orbital": {"eV": 0.73, "percent_on_the_guest": 23}, "lowest_empty_orbital": {"eV": 5.21, "percent_on_the_guest": 10}}, "-1": {"is_settled": false, "nearest_atoms_Å": {"N": [2.07, 2.11]}, "guest_off_its_site_Å": 0.89, "largest_move_of_a_host_atom_Å": 1.22, "the_cell's_moment_μB": 1, "moment_on_the_guest_μB": 0.1, "highest_filled_orbital": {"eV": 1.12, "percent_on_the_guest": 21}, "lowest_empty_orbital": {"eV": 4.96, "percent_on_the_guest": 16}}, "-2": {"is_settled": false, "nearest_atoms_Å": {"N": [2.02, 2.23]}, "guest_off_its_site_Å": 0.84, "largest_move_of_a_host_atom_Å": 1.25, "the_cell's_moment_μB": 0, "highest_filled_orbital": {"eV": 2.17, "percent_on_the_guest": 23}, "lowest_empty_orbital": {"eV": 6.78, "percent_on_the_guest": 46}}, "-3": {"is_settled": false, "nearest_atoms_Å": {"N": [2.04, 2.29]}, "guest_off_its_site_Å": 0.97, "largest_move_of_a_host_atom_Å": 1.23, "the_cell's_moment_μB": 1, "moment_on_the_guest_μB": 0.2, "highest_filled_orbital": {"eV": 3.37, "percent_on_the_guest": 19}, "lowest_empty_orbital": {"eV": 6.34, "percent_on_the_guest": 25}}, "-4": {"is_settled": false, "nearest_atoms_Å": {"N": [2.07, 2.36], "C": [2.41]}, "guest_off_its_site_Å": 1.04, "largest_move_of_a_host_atom_Å": 1.26, "the_cell's_moment_μB": 0, "highest_filled_orbital": {"eV": 3.73, "percent_on_the_guest": 23}, "lowest_empty_orbital": {"eV": 7.54, "percent_on_the_guest": 1}}}}}, "structure": {"host": {"relaxed_in": "r²SCAN", "relaxed_by": "our DFT code", "cell": {"a": 5.467, "b": 13.926, "c": 4.85}, "sites": [["Si", "8b", 0.097, 0.2023, 0], ["C", "4a", 0, 0, 0.0491], ["N", "8b", 0.0282, 0.0856, 0.0553], ["N", "8b", 0.1257, 0.228, 0.6543]], "starting_structure": "a calculated one from the Materials Project"}, "defect_in_r²SCAN": {"supercell_vectors_Å": [[10.935, 0.0, 0.0], [5.467, -6.963, -7.274], [5.467, 6.963, -7.274]], "the_16_nearest_atoms_from_the_guest_by_charge_Å": {"+2, not settled": [["N", -1.51, -1.55, 0.53], ["N", -1.76, 1.65, -0.06], ["N", 0.78, -0.61, -2.46], ["N", 0.91, -0.6, 2.56], ["C", 0.8, 0.6, 2.63], ["C", 0.79, 0.6, -2.67], ["N", 1.38, -2.5, 0.53], ["N", 0.63, 1.8, 2.6], ["N", 0.73, 1.8, -2.66], ["N", 3.28, -0.58, 0.05], ["Si", 1.26, -2.25, 2.26], ["N", -1.26, -3.14, 0.56], ["C", 3.44, 0.62, 0.02], ["Si", 0.27, -3.58, -0.26], ["Si", -2.67, -2.43, -0.3], ["Si", 2.93, -2.2, -0.24]], "+1, not settled": [["N", -1.56, 1.46, 0.14], ["N", -1.35, -1.68, 0.56], ["N", 0.98, -0.75, -2.52], ["C", 0.99, 0.44, 2.64], ["C", 0.98, 0.46, -2.67], ["N", 1.1, -0.77, 2.6], ["N", 1.58, -2.67, 0.55], ["N", 0.85, 1.64, 2.63], ["N", 0.92, 1.66, -2.63], ["Si", -1.27, 3.1, -0.21], ["N", -1.07, -3.28, 0.57], ["Si", -2.48, -2.57, -0.29], ["N", 3.5, -0.74, 0.05], ["N", 0.26, 3.54, 0.54], ["Si", 1.45, -2.4, 2.26], ["C", 3.62, 0.46, 0.03]], "0, not settled": [["N", -0.54, 1.75, 0.65], ["N", 0.53, -1.76, 0.65], ["N", 2.21, 1.15, -1.72], ["N", -2.22, -1.16, -1.72], ["Si", 0.42, 3.09, 0.32], ["Si", -0.43, -3.11, 0.32], ["C", 2.64, 0.01, -1.86], ["C", -2.65, -0.02, -1.86], ["N", -2.99, 1.13, -1.9], ["N", 2.98, -1.14, -1.9], ["N", 0.7, 3.4, -1.36], ["N", -0.71, -3.41, -1.36], ["N", 2.0, 3.21, 1.04], ["N", -2.01, -3.23, 1.05], ["C", 2.72, 0.01, 2.95], ["C", -2.73, -0.03, 2.95]], "-1, not settled": [["N", -0.75, 1.91, -0.09], ["N", -1.69, -1.27, 0.48], ["Si", -1.35, -2.72, -0.32], ["C", 2.12, 0.58, 2.32], ["N", 2.23, -0.62, 2.32], ["Si", -0.09, 3.4, -0.42], ["N", 0.09, -3.45, 0.33], ["C", 2.13, 0.61, -2.7], ["N", 1.95, 1.77, 2.33], ["N", 2.24, -0.6, -2.67], ["N", -1.36, -2.72, -2.05], ["N", 2.0, 1.8, -2.65], ["N", 2.76, -2.56, 0.34], ["Si", -2.65, -2.21, 1.8], ["Si", 1.62, -3.61, -0.43], ["Si", 2.66, -2.25, 2.03]], "-2, not settled": [["N", -0.82, 1.87, 0.09], ["N", -1.8, -1.27, 0.61], ["Si", -1.41, -2.7, -0.18], ["C", 2.1, 0.59, 2.45], ["Si", -0.16, 3.31, -0.27], ["N", 2.25, -0.61, 2.46], ["C", 2.13, 0.62, -2.6], ["N", 0.07, -3.41, 0.47], ["N", 2.27, -0.59, -2.59], ["N", -1.39, -2.71, -1.92], ["N", 1.92, 1.78, 2.47], ["N", 1.99, 1.81, -2.54], ["N", 2.75, -2.56, 0.48], ["Si", 1.58, -3.58, -0.29], ["Si", -2.67, -2.17, 1.91], ["N", 1.38, -3.16, -1.95]], "-3, not settled": [["N", -0.95, 1.84, -0.03], ["N", -1.89, -1.28, 0.54], ["C", 1.7, 0.48, 2.05], ["Si", -1.54, -2.69, -0.29], ["Si", -0.28, 3.27, -0.38], ["N", 2.19, -0.63, 2.45], ["C", 2.01, 0.58, -2.72], ["N", 1.78, 1.7, 2.39], ["N", -0.07, -3.44, 0.35], ["N", 2.15, -0.62, -2.71], ["N", 2.62, -2.59, 0.37], ["N", 1.86, 1.78, -2.67], ["N", -1.53, -2.74, -2.04], ["Si", 1.45, -3.6, -0.4], ["Si", 2.49, -2.22, 2.07], ["N", 1.29, 3.71, 0.34]]}}}, "notes": {"on all the methods": ["Charges from +2 to −4 were calculated, in a supercell of 84 atoms whose images lie 10.9 Å apart. There, at one mean-value k-point, away from Γ, VASP relaxed 129 defect structures with PBEsol, and then, with r²SCAN, the best at each charge that the defect held. A relaxation stops, often at its first step in the second functional, once it is predicted to gain under 4 meV more in the first or 8 meV in the second (16 after its first step), and that gain is counted. One that runs out of steps may have up to 50 meV left. The size correction (after Kumagai and Oba) uses a static permittivity of 5.0 to 8.9 by axis. Of the structures in PBEsol, 84 began from random distortions, at charges of +2, +1, 0, −1, −2, −3 and −4, and four of these came to no usable end. Where PBEsol left other forms near the best there, the lowest few were relaxed in r²SCAN too. Last, twelve in PBEsol began from the best structure of a nearby charge. That stage, with its finds carried to nearby charges, lowered the first supercell's own state by 0.05 eV at −4. Since the first supercell's size can decide between close structures, ten more of them, at charges of +2, +1, 0, −1, −2 and −3, were relaxed in r²SCAN in a larger one too. No clearly lower state came of that.", "At a charge of +2 it has moved so far that it is really an interstitial beside a vacancy.", "An electron that might trap itself beside it wasn't sought.", "Only the nearest neighbours are listed, so longer bonds may be left out.", "Every value leaves out spin–orbit coupling, which in r²SCAN hardly changes the host's gap.", "The host was relaxed with its symmetry kept. On a coarser k-mesh that both codes took, VASP's gap with the supercell's PAW files differs from our DFT code's in HSE06 by +0.001 eV (+0.0%), and in DD-RSH-CAM by +0.026 eV (+0.4%).", "DD-RSH-CAM's share of exact exchange comes from the electronic permittivity in r²SCAN, and wasn't made self-consistent. Fitted to the screening in the random-phase approximation on r²SCAN's bands, its inverse range is 1.31 Å⁻¹.", "The search can still miss a lower structure. In 91 settled defects of a random sample, twelve further random starting structures at each charge that they held lowered the least energy at some Fermi level by over 0.1 eV in 11, in r²SCAN's first supercell. The median of those falls was 0.4 eV (17% of the gap), and the largest 1.9 eV. Counting unstable charges too, 27 of 424 states fell by over 0.1 eV. This record's values include no such further random structures.", "At a charge of −4, the stage with random starts replaced the search's earlier state, for a gain of under 0.5 eV. That earlier state didn't go on to any larger supercell or hybrid, where it could be the lower. ", "To scale any error here, 0.1 eV is 1.7% of this crystal's gap in HSE06. The tests and other runs of ours that the methods' notes cite mostly used earlier builds of the programs."], "on r²SCAN": ["Aligned by the mean electrostatic potential, HSE06's valence-band top lies 0.61 eV below r²SCAN's, and its conduction-band bottom 0.23 eV above r²SCAN's, whose gap is 4.94 eV with the supercell's settings. Unless it is said below, a deep level stays put while those edges move, so its depth changes by that edge's shift.", "With r²SCAN, VASP also relaxed the states that are stable or nearly so in a larger supercell, of 168 atoms whose images lie 13.9 Å apart, and corrected them likewise. That changed their energies by +0.14 eV at +2, +0.07 eV at +1, −0.10 eV at 0, +0.03 eV at −1, +0.09 eV at −2, +0.07 eV at −3 and +0.07 eV at −4. The results include those changes, while the structures and the relaxation that follows a capture are the first cell's. Any other charge takes the change of the nearest one that was repeated. Counting from the valence-band top, the first cell alone gave (+2/+1) at 0.61 eV; (+1/0) at 1.29 eV; (0/−1) at 2.52 eV; (−1/−2) at 3.24 eV; (−2/−3) at 5.71 eV. Not all of that is settled. A still larger cell might move (+1/0) and (0/−1) by up to as much again, either way.", "At a charge of 0, it has 2 N at 1.94 Å, where C had 2 N at 1.20 Å, and lies 0.5 Å off the site, and 2 N atoms have moved 0.9 Å away from the defect's site. At a charge of −1, with one unpaired electron and 54% of the atoms' spin on one N, it has 2 N at 2.05 to 2.16 Å, where C had 2 N at 1.20 Å, and lies 0.9 Å off the site, and 2 N atoms have moved 1.0 to 1.3 Å away from the defect's site. At a charge of +1, with one unpaired electron and 71% of the atoms' spin on one N, it has 2 N at 2.14 to 2.22 Å, where C had 2 N at 1.20 Å, and lies 1.9 Å off the site, and one N atom has moved 1.2 Å away from the defect's site, and two N have formed a bond of 1.62 Å. At a charge of +2, with two unpaired electrons and 78% of the atoms' spin on one N, it has 3 N at 2.22 to 2.65 Å, where C had 2 N at 1.20 Å, and lies 2.1 Å off the site, and one N atom has moved 1.2 Å away from the defect's site, and two N have formed a bond of 1.61 Å. At a charge of −2, it has 2 N at 2.04 to 2.28 Å, where C had 2 N at 1.20 Å, and lies 0.9 Å off the site, and 2 N atoms have moved 1.0 to 1.3 Å away from the defect's site.", "At a charge of −4 it or the atoms near it can rearrange, but the best such structure that was found misses being stable by 0.14 eV where it comes nearest: it has 2 N at 2.10 to 2.43 Å and 1 C at 2.48 Å, where C had 2 N at 1.20 Å, and lies 1.0 Å off the site, and one N atom has moved 1.3 Å away from the defect's site.", "By these energies the crystal can't form from N₂ at 1000 K and 1 bar (−1.03 eV for N), so, of the growths that its competing phases allow, the one that needs the least of that gas is taken, whether or not it is the best. These energies put the crystal 82 meV per atom above its competing phases of other formulas, so it is taken as level with them, which narrows the chemical potentials' range or fixes them.", "At a charge of 0 the defect can capture an electron from the conduction-band bottom, which frees 3.13 eV. The atoms then rearrange, by 18.1 amu^½ Å in mass-weighted distance, and give 1.68 eV to phonons, so the emission peaks at 1.45 eV. Of that relaxation, 0.32 eV is the correction for the cell's size, mostly for the ions' polarisation beyond it. The motion and its forces are only those within the cell. An atom moves by 1.5 Å or more, even to the nearest copy of the final structure. Any error in HSE06's gap passes into these energies. One pair of parabolas doesn't describe so long a move, so the phonons' energy, the Huang–Rhys factor and the barrier can't be trusted. The electron is taken from its band's edge, though by this method it first traps itself in this crystal, by 1.38 eV, which would lower the zero-phonon line by as much. In our tests of an earlier version of this method in GaN, emission peaks were 0.15 to 0.9 eV too low, or 4 to 26% of its gap.", "Spin–orbit coupling is left out, and could move a level in the 6p shell of Pb by half an eV or more, though hardly one in its 6s shell. At a charge of −4 the search's last stage found a form 1.4 eV lower in PBEsol. It isn't counted, since it moved atoms too far out for this cell, may have distorted the crystal as a whole, or didn't settle in r²SCAN, so such a state isn't ruled out, and the energy and levels at that charge may be off by as much.", "At a charge of +2 the last hole lies on the host, is repelled by the defect, and is bound by less than the valence-band top moves from r²SCAN to HSE06, so that charge isn't counted. A form at a charge of −4, which couldn't be counted, may leave −3 unstable, so the energy and levels at −3 aren't settled. At a charge of −4 a lower form was found that couldn't be counted, and it may be stable. Whether a charge more positive than +1 is stable isn't known, since that turns on an energy that this method can't give.", "These numbers aren't settled, and are only for information. The charges that came out stable are +2, +1, 0, −1, −2 and −3. With the Fermi level at the valence-band top, the formation energy came out at 3.57 eV at a charge of +2, 16.86 eV at −3 and 22.78 eV at −4. Counted from the valence-band top, the runs put the level (+2/+1) at 0.55 eV and the level (−2/−3) at 5.68 eV.", "With the Fermi level less than 0.18 eV below the conduction-band bottom its energy is below zero, so it would form until it had pushed the Fermi level back. No growth is in equilibrium with so unstable a crystal. ", "The supercell's shape and volume were held, and the strain around this Pb reaches its images, so the formation energies may be too high or too low.", "The size correction reaches 1.7 eV in the first supercell, so the energy at a charge of −3 is less sure. Its structure at a charge of −3 isn't described here, and may differ by bonds that are broken or made. HSE06 often makes so wide a gap too narrow, by a few tenths of an eV or, in the widest, by over 2 eV, so levels may lie further from one edge or both than is given, and one just inside the true gap may be missed. The edges' error also passes into the formation energies of charged states, and of those with a shallow or localised carrier.", "The chemical potentials rest on energies at 0 K in r²SCAN, by our DFT code, of the elements, the host and any competing phases, each relaxed within its symmetry and searched for lower magnetic states in small cells. Those phases were picked from lists of known and predicted crystals by earlier calculations and learned potentials' estimates, so one may have been missed. Unmeasured cells that seem to be only the host with a little of the guest weren't counted."], "on HSE06": ["Our DFT code then relaxed the perfect cell and eleven of the defect's structures in HSE06, on the same lattice. The perfect cell's atoms moved by up to 0.01 Å, which gained 0.07 eV, and the defect's structures were given the same moves beforehand. The valence-band top and the gap of 5.78 eV are HSE06's by our DFT code for the crystal's own cell, whose atoms were relaxed likewise, but on a k-mesh and with its symmetry kept. That widened the gap by 0.01 eV.", "The study in r²SCAN has these doubts. At a charge of +2 the last hole lies on the host, is repelled by the defect, and is bound by less than the valence-band top moves from r²SCAN to HSE06, so that charge isn't counted. A form at a charge of −4, which couldn't be counted, may leave −3 unstable, so the energy and levels at −3 aren't settled. At a charge of −4 a lower form was found that couldn't be counted, and it may be stable. Whether a charge more positive than +1 is stable isn't known, since that turns on an energy that this method can't give. But for a further hole, the hybrid started only from its structures and what those became in the other hybrid, so a level beside a charge of −3 isn't settled here either.", "A charge of +2 isn't counted, since in r²SCAN the last carrier at +2 lies on the host, and is repelled by the defect.", "This hybrid lacks a form that a semilocal search found. At a charge of −4 a lower form was found that couldn't be counted, so its energy and levels aren't settled.", "At each structure's end our DFT code searched for a lower electronic state, with the net spin free. The atoms were held in that search, so it can miss a state that is lower only once they have moved. For the states that count it found none more than 0.03 eV lower.", "At a charge of −2 the defect was also relaxed from the structure and spin that it first had in DD-RSH-CAM, which gave no clearly lower state that it holds tightly. At a charge of −3 the defect was also relaxed from the structure and spin that it first had in DD-RSH-CAM, which gave the state that counts, whose gain on relaxing is from there. At a charge of −4 the defect was also relaxed from the structure and spin that it first had in DD-RSH-CAM, which gave the state that counts, whose gain on relaxing is from there. At a charge of 0 the defect was also relaxed from this hybrid's state at a charge of −1, with a further hole put on another N nearby, which gave no clearly lower state with that hole trapped.", "With r²SCAN, VASP also relaxed the states that are stable or nearly so in a larger supercell, of 168 atoms whose images lie 13.9 Å apart, and corrected them likewise. That changed their energies by +0.14 eV at +2, +0.07 eV at +1, −0.10 eV at 0, +0.03 eV at −1, +0.09 eV at −2, +0.07 eV at −3 and +0.07 eV at −4. HSE06 wasn't run in that cell, and its energies at those charges are given the same changes. A still larger cell might move a level by up to as much again, either way. Any other charge takes the change of the nearest one that was repeated.", "As the Fermi level rises through the gap, the defect's charge seems to go from +2 to +1, then 0, then −1, then −2, then −3. (+2/+1) isn't settled, and came out 0.53 eV above the valence-band top and 5.25 eV below the conduction-band bottom. (+1/0) lies 1.11 eV above the valence-band top and 4.67 eV below the conduction-band bottom. (0/−1) lies 2.64 eV above the valence-band top and 3.15 eV below the conduction-band bottom. (−1/−2) lies 3.22 eV above the valence-band top and 2.56 eV below the conduction-band bottom. (−2/−3) isn't settled, and came out 5.74 eV above the valence-band top and 0.04 eV below the conduction-band bottom.", "Counting from the valence-band top, the study from r²SCAN's energies, in HSE06's gap of 5.77 eV on r²SCAN's structure, has (+2/+1) at 0.54 eV; (+1/0) at 1.11 eV; (0/−1) at 2.64 eV; (−1/−2) at 3.30 eV; (−2/−3) at 5.69 eV. Not all of that study's levels are settled.", "At a charge of 0, it has 2 N at 1.92 Å, where C had 2 N at 1.20 Å, and lies 0.5 Å off the site, and 2 N atoms have moved 0.9 Å away from the defect's site. At a charge of +1, with one unpaired electron and 68% of the atoms' spin on one N, it has 2 N at 2.13 to 2.23 Å, where C had 2 N at 1.20 Å, and lies 1.8 Å off the site, and one N atom has moved 1.2 Å away from the defect's site, and two N have formed a bond of 1.59 Å. At a charge of −1, with one unpaired electron and 55% of the atoms' spin on one N, it has 2 N at 2.05 to 2.11 Å, where C had 2 N at 1.20 Å, and lies 0.9 Å off the site, and one N atom has moved 1.2 Å away from the defect's site. At a charge of +2, with two unpaired electrons and 78% of the atoms' spin on one N, it has 3 N at 2.21 to 2.64 Å, where C had 2 N at 1.20 Å, and lies 2.1 Å off the site, and one N atom has moved 1.3 Å away from the defect's site, and two N have formed a bond of 1.58 Å. At a charge of −2, it has 2 N at 2.03 to 2.25 Å, where C had 2 N at 1.20 Å, and lies 0.9 Å off the site, and one N atom has moved 1.3 Å away from the defect's site.", "At a charge of −4 it can rearrange, but the best such structure that was found misses being stable by 0.04 eV where it comes nearest: it has 2 N at 2.10 to 2.37 Å and 1 C at 2.43 Å, where C had 2 N at 1.20 Å, and lies 1.0 Å off the site, and one N atom has moved 1.3 Å away from the defect's site.", "The defect's own relaxation in HSE06 gained 0.05 eV at +2, 0.04 eV at +1, 0.03 eV at 0, 0.03 eV at −1, 0.03 eV at −2, 0.09 eV at −3 and 0.09 eV at −4.", "At a charge of 0 the defect can capture an electron from the conduction-band bottom, which frees 3.15 eV. The atoms then rearrange, by 17.4 amu^½ Å in mass-weighted distance, and give 1.82 eV to phonons, so the emission peaks at 1.33 eV. Of that relaxation, 0.33 eV is the correction for the cell's size, mostly for the ions' polarisation beyond it. The motion and its forces are only those within the cell. An atom moves by 1.5 Å or more, even to the nearest copy of the final structure. Any error in HSE06's gap passes into these energies. One pair of parabolas doesn't describe so long a move, so the phonons' energy, the Huang–Rhys factor and the barrier can't be trusted. This hybrid's light, as it's calculated here, wasn't checked against measurement.", "Spin–orbit coupling is left out, and could move a level in the 6p shell of Pb by half an eV or more, though hardly one in its 6s shell. At a charge of −4 the search's last stage found a form 1.4 eV lower in PBEsol. It isn't counted, since it moved atoms too far out for this cell, may have distorted the crystal as a whole, or didn't settle in r²SCAN, so such a state isn't ruled out, and the energy and levels at that charge may be off by as much. That near the conduction-band bottom, and at so high a charge, (−2/−3) may not lie in the gap at all, given the error of the correction for the cell's size.", "HSE06 often makes so wide a gap too narrow, by a few tenths of an eV or, in the widest, by over 2 eV, so levels may lie further from one edge or both than is given, and one just inside the true gap may be missed.", "The search can miss holes that are trapped on separate anions, and the hybrid was given a further start for them only where its notes say so, on one choice of atoms. So a state with several holes may lie lower than any here, by some tenths of an eV or more, which would move or add levels on the valence band's side.", "A further hole began with its spin parallel to the others. "], "on DD-RSH-CAM": ["Our DFT code then relaxed the perfect cell and twelve of the defect's structures in DD-RSH-CAM, on the same lattice. The perfect cell's atoms moved by up to 0.05 Å, which gained 0.36 eV, and the defect's structures were given the same moves beforehand. The valence-band top and the gap of 7.46 eV are DD-RSH-CAM's by our DFT code for the crystal's own cell, whose atoms were relaxed likewise, but on a k-mesh and with its symmetry kept. That widened the gap by 0.04 eV. DD-RSH-CAM's share of exact exchange falls from 100% at short range to 30% at long range, which is the inverse of the crystal's electronic permittivity, and is half way between at 0.4 Å.", "The study in r²SCAN has these doubts. At a charge of +2 the last hole lies on the host, is repelled by the defect, and is bound by less than the valence-band top moves from r²SCAN to HSE06, so that charge isn't counted. A form at a charge of −4, which couldn't be counted, may leave −3 unstable, so the energy and levels at −3 aren't settled. At a charge of −4 a lower form was found that couldn't be counted, and it may be stable. Whether a charge more positive than +1 is stable isn't known, since that turns on an energy that this method can't give. But for a further hole, the hybrid started only from its structures and what those became in the other hybrid, so a level beside a charge of −3 isn't settled here either.", "A charge of +2 isn't counted, since in r²SCAN the last carrier at +2 lies on the host, and is repelled by the defect.", "This hybrid lacks a form that a semilocal search found. At a charge of −4 a lower form was found that couldn't be counted, so its energy and levels aren't settled.", "At each structure's end our DFT code searched for a lower electronic state, with the net spin free. The atoms were held in that search, so it can miss a state that is lower only once they have moved. For the states that count it found none more than 0.03 eV lower.", "At a charge of −2 the defect was also relaxed from the structure and spin that it first had in HSE06, which gave no clearly lower state that it holds tightly. At a charge of −3 the defect was also relaxed from the structure and spin that it first had in HSE06, which gave no clearly lower state that it holds tightly. At a charge of −4 the defect was also relaxed from the structure and spin that it first had in HSE06, which gave no clearly lower state that it holds tightly. At a charge of 0 the defect was also relaxed from this hybrid's state at a charge of −1, with a further hole put on another N nearby, which gave the state that counts, whose gain on relaxing is from there. It takes the larger supercell's change at −1, whatever is said of its own charge. At a charge of +1 the defect was also relaxed from this hybrid's state at a charge of 0, with a further hole put on another N nearby, which gave no clearly lower state with that hole trapped.", "With r²SCAN, VASP also relaxed the states that are stable or nearly so in a larger supercell, of 168 atoms whose images lie 13.9 Å apart, and corrected them likewise. That changed their energies by +0.14 eV at +2, +0.07 eV at +1, −0.10 eV at 0, +0.03 eV at −1, +0.09 eV at −2, +0.07 eV at −3 and +0.07 eV at −4. DD-RSH-CAM wasn't run in that cell, and its energies at those charges are given the same changes. A still larger cell might move a level by up to as much again, either way. Any other charge takes the change of the nearest one that was repeated.", "As the Fermi level rises through the gap, the defect's charge seems to go from +2 to +1, then 0, then −1, then −2, then −3, then −4. (+2/+1) isn't settled, and came out 1.73 eV above the valence-band top and 5.73 eV below the conduction-band bottom. (+1/0) lies 2.02 eV above the valence-band top and 5.44 eV below the conduction-band bottom. (0/−1) lies 3.68 eV above the valence-band top and 3.78 eV below the conduction-band bottom. (−1/−2) lies 4.33 eV above the valence-band top and 3.13 eV below the conduction-band bottom. (−2/−3) isn't settled, and came out 6.79 eV above the valence-band top and 0.67 eV below the conduction-band bottom. (−3/−4) isn't settled, and came out 6.84 eV above the valence-band top and 0.62 eV below the conduction-band bottom.", "Counting from the valence-band top, the study from r²SCAN's energies, in HSE06's gap of 5.8 eV, has (+2/+1) at 0.54 eV; (+1/0) at 1.11 eV; (0/−1) at 2.64 eV; (−1/−2) at 3.30 eV; (−2/−3) at 5.69 eV. That puts (+2/+1) 5.23 eV, (+1/0) 4.66 eV, (0/−1) 3.13 eV, (−1/−2) 2.47 eV and (−2/−3) 0.09 eV below HSE06's conduction-band bottom. Not all of that study's levels are settled.", "At a charge of 0, with two unpaired electrons and 80% of the atoms' spin on two N, it has 2 N at 2.11 Å, where C had 2 N at 1.19 Å, and lies 1.6 Å off the site. At a charge of +1, with one unpaired electron and 73% of the atoms' spin on one N, it has 2 N at 2.14 to 2.23 Å, where C had 2 N at 1.19 Å, and lies 1.8 Å off the site, and one N atom has moved 1.3 Å away from the defect's site, and two N have formed a bond of 1.57 Å. At a charge of −1, with one unpaired electron and 67% of the atoms' spin on one N, it has 2 N at 2.07 to 2.11 Å, where C had 2 N at 1.19 Å, and lies 0.9 Å off the site, and one N atom has moved 1.2 Å away from the defect's site. At a charge of +2, with two unpaired electrons and 83% of the atoms' spin on one N, it has 3 N at 2.19 to 2.66 Å, where C had 2 N at 1.19 Å, and lies 2.1 Å off the site, and one N atom has moved 1.3 Å away from the defect's site, and two N have formed a bond of 1.56 Å. At a charge of −2, it has 2 N at 2.02 to 2.23 Å, where C had 2 N at 1.19 Å, and lies 0.8 Å off the site, and one N atom has moved 1.3 Å away from the defect's site.", "The defect's own relaxation in DD-RSH-CAM gained 0.24 eV at +2, 0.18 eV at +1, 1.25 eV at 0, 0.25 eV at −1, 0.24 eV at −2, 0.27 eV at −3 and 0.26 eV at −4.", "At a charge of 0 the defect can capture an electron from the conduction-band bottom, which frees 3.78 eV. The atoms then move, by 13.1 amu^½ Å in mass-weighted distance, and give 1.05 eV to phonons, so the emission peaks at 2.73 eV. Of that relaxation, 0.40 eV is the correction for the cell's size, mostly for the ions' polarisation beyond it. The motion and its forces are only those within the cell. By the forces that set off that motion, the phonons' mean energy is 76 meV. That makes the band 0.67 eV wide at half its height in the cold, and 0.70 eV at 300 K. The two states' parabolas cross 1.8 eV up, which is the classical barrier to capture without light. Any error in DD-RSH-CAM's gap passes into these energies. Stiff modes rule the phonons' mean energy, and far softer ones the atoms' motion, so that Huang–Rhys factor can't be trusted. This hybrid's light, as it's calculated here, wasn't checked against measurement.", "Spin–orbit coupling is left out, and could move a level in the 6p shell of Pb by half an eV or more, though hardly one in its 6s shell. At a charge of −4 the search's last stage found a form 1.4 eV lower in PBEsol. It isn't counted, since it moved atoms too far out for this cell, may have distorted the crystal as a whole, or didn't settle in r²SCAN, so such a state isn't ruled out, and the energy and levels at that charge may be off by as much. The search stops at a charge of −4, though the defect may have room for more electrons. So a level may be missing where the Fermi level is high.", "The search can miss holes that are trapped on separate anions, and the hybrid was given a further start for them only where its notes say so, on one choice of atoms. So a state with several holes may lie lower than any here, by some tenths of an eV or more, which would move or add levels on the valence band's side.", "A further hole began with its spin parallel to the others. "]}, "run_times": ["HSE06 single point, with a search for lower states, in our DFT code, 2 runs (84 atoms): 251 to 262 s each on 8 vCPUs (AMD EPYC).", "HSE06 relaxation, with a search for lower states, in our DFT code, 13 runs (84 atoms): 236 to 5,798 s each on 8 vCPUs (AMD EPYC, Intel Xeon).", "HSE06 band edges of the host in our DFT code (14 atoms): 15 s on 16 vCPUs (AMD EPYC).", "HSE06 relaxation of the host's own cell in our DFT code (14 atoms): 46 s on 8 vCPUs (Intel Xeon).", "HSE06 band edges of the host in our DFT code (14 atoms): 40 s on 8 vCPUs (AMD EPYC).", "DD-RSH-CAM single point, with a search for lower states, in our DFT code, 2 runs (84 atoms): 283 to 628 s each on 8 vCPUs (AMD EPYC).", "DD-RSH-CAM relaxation, with a search for lower states, in our DFT code, 15 runs (84 atoms): 471 to 6,968 s each on 8 vCPUs (AMD EPYC, Intel Xeon).", "DD-RSH-CAM band edges of the host in our DFT code (14 atoms): 22 s on 16 vCPUs (AMD EPYC).", "DD-RSH-CAM relaxation of the host's own cell in our DFT code (14 atoms): 86 s on 8 vCPUs (AMD EPYC).", "DD-RSH-CAM band edges of the host in our DFT code (14 atoms): 120 s on 8 vCPUs (Intel Xeon).", "HSE06 single point of a reference in our DFT code, 2 runs (1 to 4 atoms): 26 to 34 s each on 8 vCPUs (AMD EPYC).", "r²SCAN single point, with a search for lower states, in our DFT code, 7 runs (84 atoms): 35 to 501 s each on 8 vCPUs (AMD EPYC, Intel Xeon).", "r²SCAN single point of a reference in our DFT code, 2 runs (1 to 4 atoms): 3 to 4 s each on 8 vCPUs (AMD EPYC).", "G₀W₀ of the host in our DFT code (14 atoms): 20 s on 16 vCPUs (Intel Xeon).", "G₀W₀ of a doped supercell in our DFT code, 2 runs (84 atoms): 53 to 103 s each on 16 vCPUs (AMD EPYC, Intel Xeon)."]}